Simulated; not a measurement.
{"formula": "FeSO4·H2O", "space_group": "C2/c", "property": "relaxed structure and ground state", "method": {"name": "RPBE", "program": "dft", "in_general": "The crystal is relaxed with density functional theory in a plane-wave PAW code, using RPBE, a GGA functional, with spin. DFT starts from a learned potential's guess (PET-MAD or PET-OMat) where that lies near the starting structure, and from the starting structure too where the guess goes far. A few collinear magnetic orders are tried wherever a moment survives, and the relaxation keeps the starting symmetry unless such an order lowers it. All this is at 0 K, for perfectly ordered crystals, without zero-point energy, spin–orbit coupling, a Hubbard U or long-range dispersion forces."}, "structure": {"cell": {"a": 7.107, "b": 7.964, "c": 7.941, "beta": 114.38}, "sites": [["Fe", "4c", 0.25, 0.25, 0], ["H", "8f", 0.0865, 0.0362, 0.7106], ["S", "4e", 0, 0.4206, 0.25], ["O", "4e", 0, 0.8904, 0.25], ["O", "8f", 0.0253, 0.3141, 0.1069], ["O", "8f", 0.1896, 0.4679, 0.839]], "relaxed_in": "RPBE", "starting_structure": "a measured one from the Crystallography Open Database", "before_relaxation": {"space_group": "C2/c", "cell": {"a": 7.116, "b": 7.518, "c": 7.599, "beta": 116.31}, "sites": [["Fe", "4c", 0.25, 0.25, 0], ["H", "8f", 0.0475, 0.0166, 0.6871], ["S", "4e", 0, 0.3962, 0.25], ["O", "4e", 0, 0.8989, 0.25], ["O", "8f", 0.0289, 0.2839, 0.1058], ["O", "8f", 0.1868, 0.4918, 0.8499]]}}, "values": {"volume_Å3_per_atom": 11.37, "density_g_per_cm3": 2.76, "formation_energy_eV_per_atom": -1.04, "band_gap_eV": 0.66, "least_direct_gap_eV": 0.66, "magnetic_order": "antiferromagnetic", "net_spin_moment_μB_per_formula_unit": 0.0, "largest_atomic_spin_moment_μB": 3.39}, "measured": ["Measured at 298 K: a = 7.116 Å, b = 7.518 Å, c = 7.599 Å and β = 116.31° (Kaduk, Acta Crystallographica B, 2002; COD 2103101). The relaxed volume is 12.3% larger. In the measured cell, the relaxed fractional coordinates put every atom but H within 0.23 Å of its measured place, and every H within 0.30 Å. A measured place of H is often rough, above all where it was found with X-rays, which hardly see H and put it too near the atom that it is bonded to."], "notes_on_the_results": {"notes": ["Relaxed FeSO₄·H₂O: space group C2/c, 18 atoms in the primitive cell, 11.37 Å³ per atom, 2.76 g/cm³", "Neighbours: Fe has 6 O (2 at 2.09, 2 at 2.16 and 2 at 2.33 Å) [FeO₆ octahedron, uneven bonds]. H has 1 O at 0.99 Å, and faces 1 O at 1.87 Å (O–H···O 159°). S has 4 O (2 at 1.49 and 2 at 1.52 Å). O1 has 2 H at 0.99 Å (108° apart) and 2 Fe at 2.33 Å (Fe–O–Fe 123°). O2 has 1 S at 1.49 Å and 1 Fe at 2.16 Å (S–O–Fe 141°). O3 has 1 S at 1.52 Å and 1 Fe at 2.09 Å (S–O–Fe 133°).", "DFT ends in this structure both from the starting structure and from a learned potential's guess.", "Formation energy: −1.040 eV per atom, from ferromagnetic bcc Fe (space group Im-3m), H₂ molecules, orthorhombic S₈ (space group Fddd) and O₂ molecules.", "Magnetism: antiferromagnetic, with no net moment. Spins are opposed in all of the Fe–Fe pairs at 4.09 Å and in all at 5.34 Å. The spins form alternating (100) layers, 3.2 Å apart. The moments within atomic spheres, whose radii are about 0.4 of each atom's shortest bond and so grow with it, are Fe ±3.39 μB.", "This is the lowest state found from ten collinear starts. On the structure relaxed from parallel spins, rougher runs with fewer k-points give the states these energies in meV per Fe, by the share of Fe–Fe pairs that are opposed: this order (all at 4.09 Å and all at 5.34 Å), −16.1; all at 4.09 Å and half at 5.34 Å, −10.6; half at 4.09 Å and all at 5.34 Å, −9.8; half at 4.09 Å and half at 5.34 Å, −9.7; parallel, 0. With the full k-points, and relaxed only where that promised a gain, this state lies 16.1 meV per Fe below parallel spins. Relaxing this order promised next to no gain, so its structure is the one to which the parallel start relaxed. The list leaves out further states, from −8.0 up.", "Band gap (RPBE): 0.66 eV, direct. That is in the zone of the magnetic cell, which is twice as large as the crystal's primitive cell and folds its bands."]}, "run_times": {"this_calculation": ["RPBE single point, 8 runs (18 atoms): from 7 s (75 k-points, light settings) to 26 s (63 k-points, spin-polarised) on 4 vCPUs (AMD EPYC), summing to 1.9 min.", "RPBE single point, 12 runs (spin-polarised): from 7 s (18 atoms, 192 k-points) to 36 s (18 atoms, 240 k-points) on 16 vCPUs, summing to 2.7 min.", "RPBE relaxation, 3 runs (18 atoms, spin-polarised): from 5 s (48 k-points, 2 steps) to 21 s (63 k-points, 10 steps) on 16 vCPUs (AMD EPYC), summing to 37 s.", "RPBE single point with band energies, 2 runs (36 atoms, 96 k-points, spin-polarised): 29 s (bands at 49 k-points) and 38 s (bands at 122 k-points) on 16 vCPUs (AMD EPYC).", "Together these used 78 vCPU-minutes."]}}